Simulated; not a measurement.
{"formula": "BaY4Au5", "space_group": "P4/mmm", "property": "optical response and colour of a metal", "method": {"name": "r²SCAN", "program": "dft", "known_error": "In our tests on 21 metals, its reflectance near 633 nm missed the measured one by 4 percentage points in the median, but by 19 to 28 in copper, TiN and AuAl₂, and in an earlier test by 38 in VN."}, "notes": ["The spectrum is that of independent particles, without local fields or spin–orbit coupling. The free electrons' damping isn't calculated, but taken as 0.1 eV. The transitions between bands are smeared by 0.1 eV, and their lifetimes, which would smooth peaks and dips, are left out.", "A reflectance is a flat surface's at normal incidence, and the colour is that of its mirror reflection in daylight. They and ε are means over polarisations. The film is free-standing and has that mean ε, and the sunlight is AM1.5G. The sphere is far smaller than the wavelength, and a value for a range is a mean over photon energy.", "r²SCAN puts the filled d bands of Au too high, so any transitions from them begin too low, in a true metal by some tenths of an eV.", "The lowest plasmon is taken as the first energy at which ε₁ rises through zero with an ε₂ under 2, or under 5 if that zero is sharp. The strongest peak of energy loss can lie far higher. Over 8 eV ε₁ often grazes zero, so the plasmon can be many eV wide, and another zero could have counted. Its energy hasn't been tested against measurement."], "structure": {"cell": {"a": 3.638, "c": 18.48}, "sites": [["Ba", "1a", 0, 0, 0], ["Y", "2g", 0, 0, 0.212], ["Y", "2g", 0, 0, 0.4042], ["Au", "1d", 0.5, 0.5, 0.5], ["Au", "2h", 0.5, 0.5, 0.1287], ["Au", "2h", 0.5, 0.5, 0.3082]], "relaxed_in": "r²SCAN", "starting_structure": "a calculated one from the Alexandria database"}, "values": {"unscreened_plasma_energy_of_free_electrons_eV": 4.28, "least_unscreened_plasma_energy_over_polarisations_eV": 2.45, "polarisation_of_plasmon_and_onset": "across c", "lowest_plasmon_eV": 11.66, "interband_onset_eV": null, "reflectance_percent": {"450 nm": 33, "550 nm": 37, "633 nm": 50, "650 nm": 53}, "permittivity_at_633_nm": {"ε1": -3.5, "ε2": 6.3}, "interband_ε2": {"0.5 eV": 108, "0.75 eV": 44, "1 eV": 23, "1.25 eV": 13, "1.5 eV": 8.2, "2 eV": 6.0, "3 eV": 7.8, "5 eV": 6.3}, "plasmonic_quality_−ε1/ε2_at_633_nm": 0.56, "colour_CIELAB": {"L*": 69, "a*": 8, "b*": 7, "C*": 11}, "sunlight_absorbed_by_an_opaque_piece_percent": 39, "daylight_through_a_10_nm_film_percent": 53, "width_of_hyperbolic_range_eV": 0.0, "absorption_of_a_small_sphere_in_water_um2_per_um3": {"400 to 700 nm": 29, "700 to 1350 nm": 7.2}, "mean_interband_ε2_from_800_to_2500_nm": 33}, "ground_state": {"method": "r²SCAN", "program": "dft", "energy_above_hull_meV_per_atom": 53, "magnetic_order": "none"}, "notes_on_the_results": {"notes": ["The free electrons' plasma energy is 4.28 eV (5.0 across c and 2.4 along c). The plasmon is given for light polarised across c, where the crystal conducts best. That polarisation's ε₁ first rises through zero at 2.28 eV, but with an ε₂ of 6.5 that is too damped to count as a plasmon. The lowest zero that is sharp, or has little loss, is the plasmon at 11.66 eV.", "Up to 8 eV, the mean ε₂ of the transitions between bands has a local peak of 8.4 at 3.9 eV. For light polarised across c, the ε₂ of the transitions between bands is already over 1 at 0.3 eV, the lowest energy that is looked at, so no onset is given. A clear window, in which it stays under 1 just above the plasmon, is looked for only where the plasmon lies under 5 eV.", "At 633 nm, depending on the polarisation, it reflects 49% across c and 53% along c, a contrast of 4 points.", "Between 0.5 and 5 eV, a small sphere of it in water absorbs with its most prominent peak at 2.03 eV, where its cross-section for each volume is 34 μm² per μm³ and ε is −2.3 + 6.0i for the polarisation that absorbs most. By 5 eV that cross-section has risen further, to 58. The sphere's plasmon needs ε₁ near −3.5 and a small ε₂.", "From 0.3 eV, the lowest energy that is looked at, to 0.49 eV, ε₁ is negative for one polarisation and positive for another, and that is the widest of several such stretches. But to count as hyperbolic it has to be larger in size than ε₂ in both, and no such range is 0.05 eV wide. Within that stretch it comes nearest at 0.36 eV, where ε is −183 + 142i across c and 59 + 167i along c."]}, "run_times": {"this_property": ["r²SCAN single point with independent-particle optics (10 atoms, 288 k-points, 173 bands, k·p interpolation between the k-points): 2.6 min on 4 vCPUs (Intel Xeon)."]}}